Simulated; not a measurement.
{"material": "amorphous Sb₁₀Si₇Te₈₃", "family": "chalcogenide glasses", "design": {"Ge": 0, "As": 0, "Sb": 10, "Si": 7, "Ga": 0, "chalcogens": {"Te": 100}}, "nominal_atomic_percent": {"Sb": 10, "Si": 7, "Te": 83.0}, "method": "One small cell of this glass, which a learned potential quenched from the melt. r²SCAN-D3 in the DFT code relaxed the atoms without spin, in a cell whose volume the potential had set, and HSE06 was run on the result. A gap lies between a cell's highest filled and lowest empty levels at Γ. The gap without tail states leaves about four orbitals per hundred atoms out of each band. The formation energy is from the elements' crystals, with no correction. The quench is many orders of magnitude faster than any real melt's, and the glass has no hydrogen or pores, so a deposited film may be denser or lighter. This composition may crystallise or unmix when it is really melted. In tests r²SCAN-D3 lowered the potential's resting cells by 20 to 75 meV/atom, so the potential's structures are approximate. No glass with Sb and without Ge was compared with measurements. In such selenides this potential has given Sb four Se at 2.72 Å, where measured Ge–Ga–Sb–Se glasses have three at 2.58 Å, so this network may be its artefact.", "check_against_measurements": "None of these values has been checked against measurements.", "atoms_in_the_cell": {"Sb": 8, "Si": 6, "Te": 67}, "shows_crystalline_order": false, "formation_energy_ev_per_atom": 0.062, "r2scan_gap_ev": 0.241, "r2scan_gap_without_tail_states_ev": 1.031, "hse06_gap_ev": 0.365, "hse06_gap_without_tail_states_ev": 1.337, "relaxation": {"converged": true, "steps": 40, "energy_change_ev": -4.15, "largest_force_left_ev_per_angstrom": 0.039}, "structure_from_the_learned_potential": {"cubic_cell_side_angstrom": 14.209, "positions_angstrom": {"Sb": [[0.242, 2.79, 2.354], [7.541, 8.764, 10.222], [3.197, 2.2, 10.66], [13.505, 3.683, 10.44], [3.901, 3.52, 4.184], [6.519, 13.937, 9.053], [10.386, 3.492, 3.678], [0.272, 12.294, 7.361]], "Si": [[7.432, 6.191, 4.379], [7.211, 8.609, 1.458], [1.281, 7.49, 11.72], [9.402, 10.35, 13.132], [8.517, 14.089, 2.73], [14.061, 8.412, 8.895]], "Te": [[1.293, 6.873, 4.743], [2.145, 4.062, 6.355], [0.041, 12.753, 3.185], [13.87, 13.485, 12.553], [4.888, 11.351, 9.279], [12.564, 12.141, 5.272], [1.703, 13.394, 10.655], [7.989, 8.585, 7.417], [9.588, 10.816, 6.978], [9.571, 11.769, 2.442], [14.05, 1.04, 7.946], [8.584, 2.079, 8.449], [1.1, 6.224, 9.49], [5.89, 1.916, 5.694], [9.284, 2.927, 11.013], [6.384, 5.027, 12.053], [9.209, 8.086, 0.032], [1.16, 9.443, 7.05], [5.668, 0.769, 0.672], [9.339, 5.192, 5.704], [3.454, 12.626, 5.7], [3.643, 4.191, 14.199], [12.879, 5.794, 6.698], [0.958, 11.12, 0.015], [8.768, 12.906, 10.388], [3.607, 8.204, 12.382], [7.906, 8.652, 3.885], [11.574, 2.828, 14.096], [11.732, 8.011, 8.055], [0.051, 9.629, 11.1], [9.488, 0.798, 4.867], [11.663, 1.316, 11.615], [2.327, 10.96, 3.812], [6.262, 3.725, 7.765], [5.491, 6.767, 1.234], [0.014, 6.394, 13.601], [10.964, 12.005, 0.048], [2.201, 5.337, 2.219], [10.886, 14.045, 8.657], [7.17, 4.794, 2.293], [4.485, 8.228, 9.604], [2.393, 1.234, 3.289], [11.596, 3.995, 8.385], [2.543, 1.505, 7.446], [12.981, 2.954, 4.788], [5.328, 6.175, 5.873], [11.653, 5.543, 1.924], [8.231, 6.019, 10.24], [12.114, 5.62, 12.006], [3.838, 8.309, 4.622], [11.584, 7.752, 3.594], [5.779, 10.567, 0.83], [8.484, 1.306, 0.641], [3.82, 12.229, 12.086], [6.002, 13.808, 3.184], [2.955, 13.085, 0.498], [7.665, 12.595, 6.049], [4.207, 4.981, 10.337], [5.418, 10.668, 6.467], [1.757, 2.46, 13.199], [12.459, 11.767, 9.265], [12.567, 0.692, 1.494], [7.199, 11.566, 12.775], [5.672, 1.114, 11.447], [2.475, 8.833, 0.885], [14.118, 8.655, 2.968], [10.307, 9.546, 10.919]]}}, "structure_relaxed_by_dft": {"cubic_cell_side_angstrom": 14.209, "positions_angstrom": {"Sb": [[14.096, 2.841, 2.385], [7.401, 8.878, 9.884], [2.342, 2.382, 11.506], [13.111, 3.615, 10.795], [3.777, 3.394, 4.057], [5.497, 0.216, 10.185], [10.552, 3.634, 3.489], [0.657, 12.732, 7.573]], "Si": [[7.584, 5.858, 4.064], [7.398, 8.343, 1.296], [1.236, 7.469, 11.549], [9.229, 10.361, 12.76], [8.767, 13.8, 2.614], [13.957, 8.27, 8.833]], "Te": [[1.519, 7.437, 5.364], [2.531, 4.05, 6.58], [13.826, 12.329, 3.053], [13.96, 13.815, 13.335], [4.573, 10.819, 9.197], [12.878, 12.262, 5.612], [1.565, 13.854, 10.896], [7.681, 8.993, 7.037], [9.71, 10.821, 6.499], [9.798, 11.478, 2.253], [0.135, 1.294, 8.146], [7.822, 1.768, 9.003], [0.881, 6.059, 9.453], [6.254, 1.696, 5.469], [8.85, 2.925, 11.355], [6.674, 5.272, 11.24], [9.079, 8.018, 13.679], [1.423, 9.408, 7.306], [5.371, 0.504, 1.116], [9.395, 5.058, 5.616], [3.539, 13.194, 5.586], [3.395, 4.101, 0.453], [12.77, 5.444, 6.758], [1.179, 10.563, 0.084], [7.881, 13.157, 10.733], [3.675, 7.91, 11.971], [8.358, 8.226, 3.629], [10.85, 2.564, 0.033], [11.706, 7.87, 7.828], [14.178, 9.597, 10.956], [9.994, 0.394, 4.689], [11.297, 1.359, 11.63], [2.643, 11.189, 3.751], [6.633, 4.061, 7.203], [5.681, 6.492, 1.042], [0.096, 6.456, 13.592], [10.911, 11.777, 13.984], [2.064, 5.26, 2.612], [11.489, 0.462, 8.552], [7.386, 4.506, 1.953], [4.606, 7.857, 8.814], [1.907, 1.248, 3.617], [11.379, 3.809, 8.502], [3.07, 1.688, 7.889], [12.805, 2.765, 4.967], [5.471, 6.074, 5.38], [11.631, 5.723, 1.887], [8.728, 6.387, 9.799], [11.975, 5.71, 12.192], [4.563, 9.193, 3.53], [11.721, 7.973, 3.467], [5.989, 10.438, 1.338], [8.369, 1.037, 0.556], [3.723, 12.469, 12.102], [6.351, 13.556, 3.501], [3.235, 12.524, 0.672], [8.13, 13.209, 6.323], [4.72, 4.886, 9.206], [5.424, 11.185, 6.636], [1.67, 1.764, 14.206], [12.56, 12.143, 9.175], [12.57, 0.326, 1.689], [6.859, 11.317, 12.694], [5.058, 2.09, 12.268], [2.663, 8.224, 0.409], [0.192, 8.556, 3.225], [10.045, 10.259, 10.417]]}}, "run_times": ["a learned potential's quench at 0.5 K/ps in LAMMPS, 4 melts to a run, 4 runs (400 atoms): 3,773 to 4,856 s each on 4 vCPUs (AMD EPYC, Intel Xeon).", "a learned potential's quench of 6 small cells in LAMMPS (81 atoms): 217 s on 4 vCPUs (AMD EPYC).", "r²SCAN-D3 relaxation, 6 runs (79 to 81 atoms): 189 to 1,057 s each on 16 vCPUs (AMD EPYC, Intel Xeon).", "r²SCAN-D3 single point, 6 runs (79 to 81 atoms): 9 to 27 s each on 16 vCPUs (AMD EPYC, Intel Xeon).", "HSE06 single point, 6 runs (79 to 81 atoms): 24 to 91 s each on 16 vCPUs (AMD EPYC, Intel Xeon)."]}